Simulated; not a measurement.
{"formula": "Na2Tm2B2TeO10", "space_group": "P2_1/c", "property": "orbital make-up of the electronic states", "method": {"name": "r²SCAN, with Löwdin's projections of the states", "program": "our DFT code", "known_error": "In our tests on 61 crystals, our DFT code and VASP agreed within 0.05 eV on a centre and 1 point on a share nine times in ten, but another choice of orbitals often changes a share by 10 to 60% of itself, and typically moves a centre by 0.1 eV, or by 0.3 for an early metal's d and 0.7 for a metal's p."}, "notes": ["Our DFT code projects the states on free atoms' orbitals, made orthogonal by Löwdin's method, and our own script averages over energy, so counts and shares are approximate.", "A shell's centre is the mean energy of the middle 80% of its filled states, over all its element's atoms, and its marks are the means around their 10% and 90% points. Its count includes its share of the bonds, so a formally empty shell has one too.", "What a shell has below the lowest energy that is counted, as in the 2s bands of N, O and F, is left out, so its count can be short.", "Energies are from the valence-band top, and states are counted down to −12 eV, or −17 for Te 5s. A shell may have gaps between its marks, so its centre is a mean and needn't be a level. Weight in a distant band can pull a mark far out, and the centre too.", "The shares of the highest filled and the lowest empty state are means over any states that are degenerate with them. Those within 0.3 eV can differ, since a flatter band nearby can outweigh that state.", "The rest of the states lies in shells that aren't named, such as most elements' outer s, or in no orbital, as between the atoms. Most metals' empty p shells aren't projected on, so their neighbours' counts and shares take in part of that weight.", "The d shell of Tm is wide enough to take in part of the neighbours' states, so its weight in the filled states can be too high.", "These states are calculated without spin–orbit coupling, which would split Te 5p.", "The remaining notes are on the crystal's structure and ground state.", "Tm is calculated as trivalent, with its 4f electrons held in the core, so their moment and levels are left out. Its PAW file is pslibrary's, regenerated with an added f projector that was set by agreement with VASP.", "Tm's empty 4f level may really lie below the conduction band, and narrow the gap.", "The gap in r²SCAN is usually too narrow, unless a real 4f level lies inside it.", "The ground state's values with spin–orbit coupling are our DFT code's without it, plus the changes that VASP finds in r²SCAN, since our DFT code can't add it with our PAW files that hold 4f electrons in the core."], "values": {"filled_shells": {"Tm 5d": {"electrons_per_atom": 1.2, "centre_eV": -2.81, "lower_mark_eV": -5.3, "upper_mark_eV": -0.8}, "B 2p": {"electrons_per_atom": 1.0, "centre_eV": -4.09, "lower_mark_eV": -5.7, "upper_mark_eV": -2.4}, "Te 5s": {"electrons_per_atom": 0.7, "centre_eV": -9.49, "lower_mark_eV": -9.7, "upper_mark_eV": -6.9}, "Te 5p": {"electrons_per_atom": 1.3, "centre_eV": -5.46, "lower_mark_eV": -7.1, "upper_mark_eV": -3.2}, "O 2p": {"electrons_per_atom": 5.0, "centre_eV": -2.3, "lower_mark_eV": -5.4, "upper_mark_eV": -0.5}}, "shares_within_0.3_eV_of_the_valence_band_top_percent": {"O 2p": 95, "Tm 5d": 2, "the rest": 2}, "shares_within_0.3_eV_of_the_conduction_band_bottom_percent": {"O 2p": 37, "Te 5s": 28, "Tm 5d": 5, "B 2p": 1, "the rest": 30}, "shares_of_the_highest_filled_state_percent": {"O 2p": 96, "Tm 5d": 2, "the rest": 2}, "shares_of_the_lowest_empty_state_percent": {"O 2p": 33, "Te 5s": 25, "Tm 5d": 4, "B 2p": 1, "the rest": 37}}, "structure": {"cell": {"a": 6.253, "b": 9.816, "c": 6.658, "beta": 103.54}, "sites": [["Na", "4e", 0.4153, 0.1108, 0.83], ["Tm", "4e", 0.1264, 0.6664, 0.0225], ["B", "4e", 0.3373, 0.0999, 0.3725], ["Te", "2a", 0, 0, 0], ["O", "4e", 0.0041, 0.1516, 0.8211], ["O", "4e", 0.1621, 0.6168, 0.3623], ["O", "4e", 0.1959, 0.0611, 0.4904], ["O", "4e", 0.2915, 0.0629, 0.1614], ["O", "4e", 0.4778, 0.6715, 0.0521]], "relaxed_in": "r²SCAN", "starting_structure": "a measured one from the Crystallography Open Database"}, "ground_state": {"method": "r²SCAN", "program": "our DFT code", "energy_above_hull_meV_per_atom": 0, "magnetic_order_without_4f_moments": "none"}, "run_times": {"this_property": ["Our DFT code, r²SCAN single point with density of states (34 atoms, 48 k-points, 486-point k-mesh for the density of states): 85 s on 16 vCPUs (AMD EPYC)."]}}